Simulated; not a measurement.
{"film": "Ru", "face": "Ru(0001)", "precursor": "RuO4", "co_reactants": ["chd"], "abbreviations": {"chd": "1,3-cyclohexadiene, C6H8", "C6H6": "benzene, C6H6"}, "about": "A calculated cycle of thermal atomic layer deposition (ALD), in growth on one face of the film itself, so it says nothing of nucleation on another material. Its values are calculated, and use a measurement only where they say so. The precursor and the process may never have been tried, and volatility wasn't calculated. * marks an adsorbed species, (g) a gas and (s) a solid. Formulas show which atoms are joined, and no multiple bonds.", "caveat": "In rev-vdW-DF2's tests of this slab with Cl, CO and an adatom, a finer k-mesh than the energies' moved an energy of adsorption by up to 0.01 eV (0.5%), a wider cell (where the site was the same) by 0.01 eV (0.6%), and more held layers by 0.07 eV (3.3%), where the percentages are of those energies' mean size.", "series": ["Thermal ALD on Ru(0001) with chd, in which the metal's precursor changes", "Thermal ALD on Ru(0001) from RuO4, in which the co-reactant changes", "Thermal ALD from RuO4 and chd, in which the film or its face changes"], "conditions": "RuO4 at 10 Pa for 2 s, then chd at 100 Pa for 10 s, each followed by 5 s in vacuum.", "method": {"slab": "The slab was cut from the crystal at rev-vdW-DF2's lattice (a = 2.711, c = 4.276 Å), and is 6.4 Å thick, with its lowest 50% of atoms held.", "dft": "Plane-wave PAW DFT in our DFT code. Each adsorbed fragment and each step was calculated alone on a slab about 11 to 14 Å wide. Learned potentials proposed poses and paths, and rev-vdW-DF2 gave the structures and the adsorbates' harmonic vibrations. r²SCAN+rVV10, optB88-vdW and RPBE are single points on those. optB88-vdW is close kin to rev-vdW-DF2, so their agreement shows little. RPBE has no dispersion, and can leave a molecule unbound on those structures, which acts as a false barrier to its landing, so its kinetics means little for bulky precursors.", "network": "The steps were listed by rule: the loss of each ligand, the scissions of small fragments, chosen transfers of H and of ligands, and the ways to volatile products. A step outside that list may be faster. A metal complex or silane that any of our cycles doses is taken only in the pose in which it lands, even where a step makes it on the face. Some have a form that is lower by 0.2 to about 2 eV, so such a step can be far too slow. A larger ligand breaks down only by the one or two routes that a rough search with the learned potential PET-MAD found easiest, and takes H in one order. That choice matters: for one Ru precursor, adding other cycles' carbon fragments cut the growth 7 to 600 times, and the precursor's own deposition thousands of times.", "rates": "Harmonic transition-state theory, on the adsorbates' own modes less a saddle's lowest, with those under 50 cm⁻¹ raised to that, and ideal gases with their full entropy. There's no tunnelling, and equivalent paths count once. Diffusion and a molecule's landing in its adsorbed state are assumed to have no barrier. An atom joins or leaves a solid, with no barrier, as a bare adatom. On a flat face a lone one usually lies well above the solid, so the last ligand may leave more easily at a real step or island. A metal atom can also do so with one of the face's O, as at a kink, and in a further run with one halogen. Either can give etching, which may or may not be real. Where DFT's layers of a compound film's own elements, or of Al or Zn, gather into islands, atoms also pass straight between those and the solids, which can speed etching as well as growth, though a step's values are a lone adatom's. Other atoms first have to leave theirs.", "simulation": "Our own mean-field rate equations, with 15 sites a nm² and nothing fitted to measurements, ran from the clean face for up to 100 cycles. Residues can go on building up for thousands, so even a growth that isn't marked as still changing may later fall, or stop. By-products never return, one with a metal, Si or B but no C or H leaves no faster than its vapour pressure in that functional allows (where it isn't also a reactant, and the calculated solids and 100 Pa of O2 can make it up; RPBE's is often many powers of ten above the others', and can give false etching), and the face keeps its structure. In a cycle, residues stay on top and block the face, and a solid that their chemical potentials favour is only noted. The precursor was also run by itself, on the steps that all its cycles on this face share, and once more with its metal's carbides, nitrides, oxides and phosphides free to grow and one atomic layer of the film within reach. Any carbon of its own can also become graphite, with no barrier, in a third such run, and in no other. In those three its own O, and its N except on a nitride, are crowded as its other fragments are. No other solid has a surface of its own, so the model can miss the growth of an oxide that ends a real window. The cycles ended sooner only where they repeated exactly, or were very slow to integrate. Any others are marked as still changing if their deposit varied by over 5% plus 0.005 atoms a nm² in the last 30, unless they swing. A swing's mean can depend on the time steps. Bare foreign adatoms that are under 1e-20 a site name no solid, unless the face also holds islands of them, or bare carbon chains.", "crowding": "A fragment's binding weakens as in DFT's layers of it, or of one with the same two or more atoms other than H, and steeply beyond the densest, which a small cell can make too sharp for a large ligand. Any other, and NH3, is raised by the layer's spreading pressure times its van der Waals footprint, and if it's volatile by at most its binding. Any attraction in DFT's layers is left out, unless single atoms gather into islands. A gas with a calculated vapour pressure counts as volatile above 1e-4 Pa, a sharp switch that can itself start or stop the growth. Only this cycle's own layers lend their curves, so another cycle on this face may crowd the same fragment differently. A molecule that may lie on top of the layer takes almost no room, so one that evaporates slowly can pile up past a layer. A metal complex's saddle is raised as its reactants are, and any other by the mean of its two sides. There are no hydrogen bonds between unlike species, so NH3 and H2O are hindered too much. In 5678 of our rev-vdW-DF2 calculations of a fragment or a saddle in a layer of another, made after this rule was chosen, the mean rise was 0.52 eV, and 0.80 eV by this rule, whose mean error was 0.50 eV (77% of the rises' mean size). 40% of those layers were of O, CO, Cl or F, and 75% on pure metals. A full layer can jam, since a step's products need their whole size in it, which can give a false lack of growth. Growth can be very sensitive to those sizes: making one residue 7% smaller cut one cycle's a hundredfold, and giving fragments that differ only in H their own sizes, in place of one, moved some onsets by over 200 K, in several functionals alike. The model also assumes that H crowds only H, that bare metal atoms crowd only each other, that a co-reactant's own O, N, halogen, Si, B, Al or Zn species crowd only each other (but for O beside a halide or oxide precursor), and that all the rest crowd each other. In DFT's layers those groups do crowd each other. The assumption stands in for a real layer's defects and for reactions on top of it, so the groups' amounts can add up to more than a real face holds. One further run has a single group. Where a layer was calculated in two cells, and its lone fragment binds more strongly in the wider one than in the narrower, that gain is left out, as is any smaller repulsion."}, "checks_against_measurements": ["This model missed our pass mark against published processes (70% of each outcome right, and temperatures within 50 K, better than guessing their median and 75% in order). So did an earlier version, whose cases guided its changes. It ran at its own doses, on flat faces, and is fitted to no case, but wasn't built blind to any. Growth counted, self-limited or not, at any temperature that the paper tried, unless one foreign solid stayed favoured. The figures are rev-vdW-DF2's. Its new cases are too few for a pass. Of 6 processes that grew the metal, it grew it in 3, but all of those are just old cases with one more dose. In 6 that grew an oxide or a nitride, it grew no metal, but nothing else either. For 7 precursors, its temperatures of decomposition were a mean 219 K from the published ones (42% of the absolute temperature; +162 K with its sign), or 120 K (23%; +40 K) if their carbon can become graphite, against 85 K for guessing their median. Many of the published ones are only upper bounds, and one is disputed. On the old cases, which are no test of the changes, it grew the metal in 19 of the 24 that did (RPBE in 4, and rev-vdW-DF2 in 2 if every adsorbate crowds every other), and wrongly in 3 of the 11 that didn't. It was off by 78 K (16%; +58 K) in 18 lowest reported temperatures of growth, against 47 K for guessing, and by 267 K (50%; +255 K) in 8 of decomposition, or 126 K (24%; +37 K) with graphite, against 86 K. Temperatures outside 50 to 650 °C count as those ends, and without graphite 9 of the 15 precursors didn't decompose below 650 °C. Most of the processes that grew the metal burn the ligands of Ru, Rh or Ir, and none confirms the model's growth from a chloride, or of a silicide or an aluminide.", "Against the tabulated enthalpies of 26 whole reactions of 12 precursors (halides, carbonyls and RuO₄), for each molecule of precursor, the mean absolute error was 1.57 eV (47% of the mean size) in rev-vdW-DF2, 1.59 (47%) in r²SCAN+rVV10, 1.94 (57%) in optB88-vdW and 1.76 (52%) in RPBE. Every one was too far uphill in every method, so the methods' spread doesn't show this error. VASP repeated three of them in all but RPBE, and was a further 0.05 to 0.36 eV uphill (2% to 13% of the error). In rev-vdW-DF2, 93 differences between them of over 0.3 eV (5.1 on average) were 15% off, and 95% had the right sign. So rev-vdW-DF2 missed our pass mark (0.5 eV and 15%). For 3 that burn two precursors' ligands, the mean absolute error was 5.53 eV (8.9% of the mean size) in rev-vdW-DF2, 4.46 (7.1%) in r²SCAN+rVV10, 5.67 (9.1%) in optB88-vdW and 4.88 (7.8%) in RPBE. So rev-vdW-DF2 missed our pass mark (the same).", "Against 15 barriers of small molecules on Ru, Rh, Ir and NiAl, derived from measurements (three are those of functionals that match molecular beams, one of them RPBE), the mean absolute error was 0.41 eV (46% of the mean size) in rev-vdW-DF2, 0.50 (55%) in r²SCAN+rVV10, 0.35 (39%) in optB88-vdW and 0.16 (18%) in RPBE. On average rev-vdW-DF2 put the 7 from the gas 0.56 eV (77%) too low, the 5 splittings on the surface 0.29 eV (31%) too low and the 3 recombinations 0.28 eV (22%) too high. In rev-vdW-DF2, 29 differences between them of over 0.2 eV (0.87 on average) were 58% off, and 86% had the right sign. So rev-vdW-DF2 missed our pass mark (0.2 eV and 25%, with differences under 50% off and 85% right in sign). RPBE met it. Trends between faces are barely tested. No measured case had a halogen, a precursor or a large ligand, or was on Mo or a silicide.", "Against 9 binding energies of H, O and small molecules on Ru, Rh and Ir, derived from measurements, the mean absolute error was 0.33 eV (29% of the mean size) in rev-vdW-DF2, 0.49 (43%) in r²SCAN+rVV10, 0.33 (29%) in optB88-vdW and 0.29 (25%) in RPBE. In rev-vdW-DF2, all of them were too strong. RPBE's error is mostly that of NH₃ and two alkanes, which it binds too weakly or not at all. In rev-vdW-DF2, 7 differences between them of over 0.2 eV (0.61 on average) were 25% off, and 100% had the right sign. So rev-vdW-DF2 missed our pass mark (0.2 eV and 25%, with differences under 50% off and 85% right in sign). Trends between faces are barely tested. No measured case had a halogen, a precursor or a large ligand, or was on Mo or a compound."], "this_network": {"fragments": 90, "steps": {"with a saddle": 147, "with no saddle on their lowest proposed path": 3}, "layers": 10}, "how_steps_are_given": "Each functional's list is the reaction energy and the barrier (electronic, in eV), and log10 of the rate constant per second at 200, 300 and 400 °C. All are for the bare face, and count from reactants that lie apart, so crowding changes them. A rate is the constant times each reactant's coverage, and a landing's is for one site at its dose's pressure. The bonds and the prefactor are rev-vdW-DF2's, and the prefactor goes with the electronic barrier at 300 °C. The lists of fastest steps rank only scissions, chosen transfers and desorption, and not additions or most other reverse steps, which may be faster.", "cycle": {"simulation": "rev-vdW-DF2's at 550 °C", "outcome": "self-limited growth", "its last cycle's balance for each Ru atom, to two figures, without traces but with side reactions, which an endless supply of gas can make huge": "50 RuO4(g) + 22 chd(g) → Ru(s) + 49 RuO3(g) + 22 C6H6(g) + 18 H2(g) + 24 O2(g) + 4.3 H2O(g)", "doubt": "For its gases to leave at 550 °C, the model's crowding has to weaken their binding: RuO3's by at least 1.7 eV. On a real face they may stay, or react in another way.", "route": "One closed route along that cycle's net flows, for one unit of Ru. Others run beside it, so its net reaction needn't be the balance. By rev-vdW-DF2's free energies, about 1e-3 Pa of each by-product would stop it, and the model lets none build up. On balance this route takes up no chd.", "net": {"reaction": "RuO4(g) → Ru(s) + 2 O2(g)", "electronic energy, and free energy at 200, 300 and 400 °C with each gas at 1 bar, in eV": {"rev-vdW-DF2": [3.29, 2.51, 2.35, 2.2], "r²SCAN+rVV10": [2.75, 1.97, 1.81, 1.65], "optB88-vdW": [3.45, 2.67, 2.51, 2.35], "RPBE": [3.46, 2.68, 2.52, 2.37]}, "agreement": "The functionals agree on the sign at 300 °C, where they differ by up to 0.71 eV, or 31% of its mean size.", "by_other_methods": {"about": "Enthalpy at 298 K, partly from measurement. The gases and the solid's free atoms are in each method, in Gaussians, with rev-vdW-DF2's vibrations. The atoms condense by their elements' measured enthalpies of sublimation (CRC Handbook, 2000), and a compound forms from its elements in rev-vdW-DF2. It has no spin–orbit coupling, whose lowering of a heavy atom would put deposition further downhill. No rate or simulation uses it. Against the tabulated enthalpies of 12 reductions of gaseous halides and oxides by H₂, the mean absolute error was 0.46 eV (20% of the mean size) in ωB97M-V, 0.55 (23%) in ωB97M(2) and 0.35 (15%) in CCSD(T). So ωB97M-V missed our pass mark (0.5 eV and 15%). On the 26 reactions by which the slabs' methods were checked, the mean absolute error was 0.72 eV (21% of the mean size) in ωB97M-V, 0.85 (25%) in ωB97M(2) and 0.32 (9.4%) in CCSD(T). On the 3 that burn ligands, the mean absolute error was 1.68 eV (2.7% of the mean size) in ωB97M-V, 1.68 (2.7%) in ωB97M(2) and 0.32 (2.1%) in CCSD(T) (on the 1 that gave a value). No scored case had Rh or Ir.", "enthalpy_at_25_°C_eV": {"CCSD(T)": 2.09, "ωB97M-V": 0.17, "ωB97M(2)": 2.53}}}, "doses": [{"dose": "RuO4", "sum": "RuO4(g) → Ru(s) + 2 O2(g)", "steps": [{"step": "RuO4(g) → RuO4*", "rev-vdW-DF2": [-4.7, 0.0, 3.8, 3.8, 3.7], "r²SCAN+rVV10": [-5.44, 0.0, 3.8, 3.8, 3.7], "optB88-vdW": [-4.7, 0.0, 3.8, 3.8, 3.7], "RPBE": [-2.85, 0.0, 3.8, 3.8, 3.7]}, {"step": "RuO4* → RuO3* + O*, with no saddle by assumption", "note": "Many starts of RuO4* fell apart as they relaxed on the learned potential PET-MAD, so the simulation lets it split and rejoin with no saddle, beside any path that has one. DFT didn't test that.", "reaction_energy_eV": {"rev-vdW-DF2": -1.22, "r²SCAN+rVV10": -1.35, "optB88-vdW": -1.2, "RPBE": -1.35}}, {"step": "RuO3* → RuO2* + O*", "rev-vdW-DF2": [-0.76, 0.35, 9.2, 9.8, 10.3], "r²SCAN+rVV10": [-0.84, 0.37, 9.0, 9.7, 10.1], "optB88-vdW": [-0.76, 0.34, 9.2, 9.9, 10.3], "RPBE": [-0.4, 0.48, 7.8, 8.7, 9.3], "bonds_at_the_saddle": "Ru–O 2.14 Å", "log10_prefactor": 12.9}, {"step": "RuO2* → RuO* + O*", "rev-vdW-DF2": [-0.41, 0.2, 10.8, 11.2, 11.4], "r²SCAN+rVV10": [-0.41, 0.19, 10.9, 11.3, 11.5], "optB88-vdW": [-0.41, 0.2, 10.8, 11.2, 11.5], "RPBE": [-0.72, 0.21, 10.7, 11.1, 11.4], "bonds_at_the_saddle": "Ru–O 2.40 Å", "log10_prefactor": 13.0}, {"step": "RuO* → Ru(s) + O*, as at a kink, with no saddle by assumption", "reaction_energy_eV": {"rev-vdW-DF2": -1.85, "r²SCAN+rVV10": -2.03, "optB88-vdW": -1.77, "RPBE": -1.39}}, {"step": "2 O* → O2*, with no saddle by assumption", "times": "2", "note": "Many starts of O2* fell apart as they relaxed on the learned potential PET-MAD, so the simulation lets it split and rejoin with no saddle, beside any path that has one. DFT didn't test that.", "reaction_energy_eV": {"rev-vdW-DF2": 5.12, "r²SCAN+rVV10": 5.59, "optB88-vdW": 5.11, "RPBE": 4.73}}, {"step": "O2* → O2(g)", "times": "2", "rev-vdW-DF2": [1.0, 1.0, 5.8, 7.5, 8.7], "r²SCAN+rVV10": [0.82, 0.82, 7.7, 9.1, 10.1], "optB88-vdW": [1.02, 1.02, 5.5, 7.3, 8.5], "RPBE": [0.36, 0.36, 12.6, 13.1, 13.1], "log10_prefactor": 16.3}]}]}, "competing_reactions": {"fastest_steps_of_each_reactant_and_ligand": {"RuO4*": [{"step": "RuO4* → RuO3* + O*, with no saddle by assumption", "values": "as above"}, {"step": "RuO4* → RuO3* + O*", "note": "In DFT further bonds parted beyond its top.", "rev-vdW-DF2": [-1.22, 0.13, 10.3, 10.6, 10.7], "r²SCAN+rVV10": [-1.35, 0.08, 10.8, 11.0, 11.1], "optB88-vdW": [-1.2, 0.14, 10.1, 10.4, 10.6], "RPBE": [-1.35, 0.22, 9.3, 9.7, 10.0], "bonds_at_the_saddle": "Ru–O 2.11 Å", "log10_prefactor": 11.7}, {"step": "RuO4* → RuO4(g)", "rev-vdW-DF2": [4.7, 4.7, -33.4, -24.8, -18.8], "r²SCAN+rVV10": [5.44, 5.44, -41.3, -31.3, -24.3], "optB88-vdW": [4.7, 4.7, -33.4, -24.8, -18.8], "RPBE": [2.85, 2.85, -13.8, -8.6, -5.0], "log10_prefactor": 16.5}], "chd*": [{"step": "chd* → cyclo[CH2CHCHCHCHCH]* + H*", "rev-vdW-DF2": [-0.78, 0.02, 13.0, 13.1, 13.1], "r²SCAN+rVV10": [-0.83, 0.02, 13.0, 13.1, 13.1], "optB88-vdW": [-0.72, 0.09, 13.0, 13.1, 13.1], "RPBE": [-0.64, 0.1, 12.9, 12.9, 13.0], "bonds_at_the_saddle": "C–H 1.39 Å", "log10_prefactor": 13.2}, {"step": "chd* → chd(g)", "rev-vdW-DF2": [2.48, 2.48, -8.4, -3.8, -0.6], "r²SCAN+rVV10": [2.89, 2.89, -12.8, -7.4, -3.7], "optB88-vdW": [2.29, 2.29, -6.4, -2.1, 0.8], "RPBE": [0.72, 0.72, 10.3, 11.7, 12.6], "log10_prefactor": 18.0}]}, "the_precursor_alone": {"about": "One dose and purge of the precursor on the clean face at 400 °C, in rev-vdW-DF2's simulation.", "gases_given_off_less_taken_up_per_nm2": {"RuO4(g)": -3.5, "RuO3(g)": 0.018}, "left_on_each_nm2": {"O*": 14}, "one_of_its_routes": "RuO4(g) → Ru(s) + 4 O*", "steps": [{"step": "RuO4(g) → RuO4*", "values": "as above"}, {"step": "RuO4* → RuO3* + O*, with no saddle by assumption", "values": "as above"}, {"step": "RuO3* → RuO2* + O*", "values": "as above"}, {"step": "RuO2* → RuO* + O*", "values": "as above"}, {"step": "RuO* → Ru(s) + O*, as at a kink, with no saddle by assumption", "values": "as above"}]}, "by_thermodynamics": {"about": "Each reactant's most favourable overall reaction by itself or with the film, whatever its rate, among the calculated solids and this network's gases, by rev-vdW-DF2's free energy at 300 °C.", "RuO4": {"reaction": "Ru(s) + RuO4(g) → 2 RuO2(s)", "electronic energy, and free energy at 200, 300 and 400 °C with each gas at 1 bar, in eV": {"rev-vdW-DF2": [-3.74, -2.61, -2.39, -2.17], "r²SCAN+rVV10": [-4.71, -3.58, -3.36, -3.14], "optB88-vdW": [-4.13, -3.0, -2.77, -2.55], "RPBE": [-1.54, -0.41, -0.18, 0.04]}, "agreement": "The functionals agree on the sign at 300 °C, where they differ by up to 3.18 eV, or 146% of its mean size."}, "chd": {"reaction": "chd(g) → 4 C(s) + 2 CH4(g)", "electronic energy, and free energy at 200, 300 and 400 °C with each gas at 1 bar, in eV": {"rev-vdW-DF2": [-2.61, -3.19, -3.29, -3.38], "r²SCAN+rVV10": [-2.76, -3.33, -3.44, -3.53], "optB88-vdW": [-2.65, -3.22, -3.32, -3.42], "RPBE": [-2.14, -2.71, -2.81, -2.91]}, "agreement": "The functionals agree on the sign at 300 °C, where they differ by up to 0.63 eV, or 20% of its mean size."}}, "decomposition_in_the_gas": {"method": "Single points in Gaussian bases in our DFT code, on PBE0-D3(BJ) structures, for the single steps that a search with the learned potential OrbMol-v2 found likeliest. Saddles have transition-state theory's rates, and bonds that break without one a ceiling, from rejoining at every collision. The rates are for 10 Pa of the vapour in 100 Pa of N2, and are forward ones alone, so less is lost where the products rejoin. Surfaces, chains and routes of several steps aren't counted, and can be far faster. Against 5 measured rates of silanes' and aluminium alkyls' eliminations at high pressure, the rates were off by a mean factor of 18.1 in ωB97M-V, 19.8 in PBE0-D3(BJ) and 86.0 in r²SCAN-D4. As free-energy barriers, in ωB97M-V, 8 differences between them of over 0.2 eV (0.68 on average) were 29% off, and 100% had the right sign. So ωB97M-V missed our pass mark (tenfold, with differences under 50% off and 85% right in sign). No transition metal's rate was checked, nor the slowing at low pressure. These rates aren't in the simulation.", "RuO4": {"fastest_at_400_°C": "RuO4 → RuO3 + O", "doubts": ["Some of these results are doubtful; see the notes after them."], "log10 of a ceiling on the calculated channels' forward rate per second at 200, 300 and 400 °C": {"ωB97M-V": [-20.2, -14.3, -10.3], "PBE0-D3(BJ)": [-25.2, -18.4, -13.7], "r²SCAN-D4": [-33.4, -25.1, -19.3], "ωB97M(2)": [-27.5, -20.3, -15.3], "CCSD(T)": [-25.0, -18.2, -13.6]}, "notes_on_the_results": {"doubts": ["The total lacks RuO4 → RuO2 + O2, which has no rate but may be faster."]}}, "chd": {"fastest_at_400_°C": "chd → cyclo[CH2CHCHCHCHCH] + H", "doubts": ["A molecule with a ring or a multiple bond often falls apart fastest by a shift of hydrogen, a retro-ene step or its ring's opening, which the total lacks."], "log10 of a ceiling on the calculated channels' forward rate per second at 200, 300 and 400 °C": {"ωB97M-V": [-17.9, -11.9, -7.6], "PBE0-D3(BJ)": [-15.8, -10.2, -6.2], "r²SCAN-D4": [-14.8, -9.3, -5.4], "ωB97M(2)": [-18.4, -12.3, -7.9], "CCSD(T)": [-18.5, -12.3, -8.0]}}}}, "simulated_growth": {"about": "Simulated every 25 °C. Growth is the metal's atoms a nm² in the last cycle, and counts from 0.15. It's unlimited, as in chemical vapour deposition, if it's over 30 or if a dose of the precursor by itself still deposits over a quarter as much after 200 to 1,900 s of it, on the shared steps, which lack any traps or routes that this cycle's add. That deposit may then still be changing, by tenfold or more. What one reactant deposits otherwise is named at about that share, and etching is a net loss of the metal. Such rates assume an endless supply of gas. Self-limited growth needn't be saturated, since the cycle may clear the residues that stop a reactant by itself. A window is where growth is self-limited, the metal's share of the deposit is within 9 at.% of the film's, the precursor doesn't go on depositing with its residues, and no foreign solid is named. One is named only if it's favoured at the end of every dose (in unlimited growth, of the precursor's), among the elements and the incomplete set of compounds, nearly all binary, that were calculated. The face also has to hold over one atom a nm² of each of its foreign elements, even if only in whole ligands, so a solid may be favoured within a window too. Of several, the one that gains most for each of its atoms is named, though another may be more stable. All four functionals put every checked deposition from a halide, a carbonyl or RuO4 too far uphill, by about half of its enthalpy's mean size, so a lack of growth, or etching, may be false even where they agree.", "doubt": "RuO3 leaves as fast as its vapour pressure in the model allows at 425 to 600 °C in rev-vdW-DF2; 625 °C in r²SCAN+rVV10; 450 to 650 °C in optB88-vdW. That rate is an upper bound, and the pressure can be several powers of ten off, so any etching, onset or end of growth there is unsure. Growth counts as self-limited at 625 °C in r²SCAN+rVV10, though it's unlimited at a lower temperature. Only thresholds tell the two apart, so it may still rise in step with the dose. Up to 400 °C the film is etched as RuO3 in only some functionals (375 to 400 °C in RPBE), so that may be their error. At 375 °C that gas's vapour pressure is about 1e-7 Pa in rev-vdW-DF2, 1e-12 Pa in r²SCAN+rVV10, 1e-7 Pa in optB88-vdW and 1e4 Pa in RPBE.", "rev-vdW-DF2": {"outcomes": {"50 to 500 °C": "no growth of Ru, with solid RuO2 favoured", "525 °C": "no growth of Ru", "550 to 600 °C": "self-limited growth", "625 to 650 °C": "the equations couldn't be integrated"}, "°C": [100, 150, 200, 250, 300, 350, 400], "Ru in a cycle": [0, 0, 0, 0, 0, 0, 0], "Ru from the precursor alone": [0.013, 0, 0, 0, 0, 0, 0], "at_400_°C_where_the_cycles_give_no_growth": {"left_on_each_nm2": {"O*": 15}}}, "r²SCAN+rVV10": {"outcomes": {"50 to 525 °C": "no growth of Ru, with solid RuO2 favoured", "550 to 600 °C": "unlimited growth, with solid RuO2 favoured; the precursor by itself deposits more if its residues can form RuO2", "625 °C": "self-limited growth", "650 °C": "the equations couldn't be integrated"}, "°C": [100, 150, 200, 250, 300, 350, 400], "Ru in a cycle": [0, 0, 0, 0, 0, 0, 0], "Ru from the precursor alone": [0, 0.0074, 0.016, 0.0093, 0, 0, 0], "at_400_°C_where_the_cycles_give_no_growth": {"left_on_each_nm2": {"O*": 16}, "most_limiting_step": "None was found within a few cycles, but making O2* → O2(g) ten times faster both ways helps later. Over the last 20 of 200 more cycles the mean growth is 0.00039 with that haste, and 0.00024 without. No other step was followed so long."}}, "optB88-vdW": {"outcomes": {"50 to 575 °C": "no growth of Ru, with solid RuO2 favoured", "600 to 650 °C": "self-limited growth"}, "°C": [100, 150, 200, 250, 300, 350, 400], "Ru in a cycle": [0, 0, 0, 0, 0, 0, 0], "Ru from the precursor alone": [0.0052, 0, 0, 0, 0, 0, 0], "at_400_°C_where_the_cycles_give_no_growth": {"left_on_each_nm2": {"O*": 14}, "most_limiting_step": "None was found within a few cycles, but making O2* → O2(g) ten times faster both ways helps later. Over the last 20 of 200 more cycles the mean growth is 0.00035 with that haste, and 1.9e-05 without. No other step was followed so long."}}, "RPBE": {"outcomes": {"50 to 125 °C": "no growth of Ru", "150 to 325 °C": "no growth of Ru, with solid RuO2 favoured", "350 to 650 °C": "etching"}, "°C": [100, 150, 200, 250, 300, 350, 400], "Ru in a cycle": [0, 0, 0, 0, 0, -0.83, -1.5], "Ru from the precursor alone": [0, 0, 0, 0, 0, -0.19, -1.5], "at_325_°C_where_the_cycles_give_no_growth": {"left_on_each_nm2": {"O*": 13}}}, "rev-vdW-DF2, if every adsorbate crowds every other": {"50 to 500 °C": "no growth of Ru, with solid RuO2 favoured", "525 to 600 °C": "no growth of Ru", "625 °C": "self-limited growth", "650 °C": "the equations couldn't be integrated"}}, "one_simulated_cycle": {"about": "Cycle 3 of rev-vdW-DF2's simulation at 550 °C, on each nm². Only the largest amounts are given.", "doses": [{"dose": "RuO4", "gases_given_off_less_taken_up": {"RuO4(g)": -12, "RuO3(g)": 12, "O2(g)": 6.0}, "left_after_its_purge": {"O*": 13}}, {"dose": "chd", "gases_given_off_less_taken_up": {"chd(g)": -5.4, "C6H6(g)": 5.4, "H2(g)": 4.3, "H2O(g)": 1.0, "RuO4(g)": 0.031}, "left_after_its_purge": {"O*": 12}}]}, "simulated_window_up_to_400_°C": {"rev-vdW-DF2": "none", "r²SCAN+rVV10": "none", "optB88-vdW": "none", "RPBE": "none", "agreement": "No functional has one.", "rev-vdW-DF2, if every adsorbate crowds every other": "none", "solids_within_a_cycle": "At 550 °C rev-vdW-DF2 favours solid RuO2 after RuO4, by 0.29 eV an atom. The model keeps such atoms on top, for another dose to remove, so a real film may be less pure, or that solid."}}